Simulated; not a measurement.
{"formula": "CaAgGe2", "space_group": "P2_1/m", "property": "optical response and colour of a metal", "method": {"name": "r²SCAN", "program": "dft", "known_error": "In our tests on 21 metals, its reflectance near 633 nm missed the measured one by 4 percentage points in the median, but by 19 to 28 in copper, TiN and AuAl₂, and in an earlier test by 38 in VN."}, "notes": ["The spectrum is that of independent particles, without local fields or spin–orbit coupling. The free electrons' damping isn't calculated, but taken as 0.1 eV. The transitions between bands are smeared by 0.1 eV, and their lifetimes, which would smooth peaks and dips, are left out.", "A reflectance is a flat surface's at normal incidence, and the colour is that of its mirror reflection in daylight. They and ε are means over polarisations. The film is free-standing and has that mean ε, and the sunlight is AM1.5G. The sphere is far smaller than the wavelength, and a value for a range is a mean over photon energy. The dip is the lowest clear local minimum from 390 to 750 nm, and its place is only rough.", "r²SCAN puts the filled d bands of Ag too high, so any transitions from them begin too low, in a true metal by some tenths of an eV.", "The lowest plasmon is taken as the first energy at which ε₁ rises through zero with an ε₂ under 2, or under 5 if that zero is sharp. The strongest peak of energy loss can lie far higher. Over 8 eV ε₁ often grazes zero, so the plasmon can be many eV wide, and another zero could have counted. Its energy hasn't been tested against measurement."], "values": {"unscreened_plasma_energy_of_free_electrons_eV": 3.88, "least_unscreened_plasma_energy_over_polarisations_eV": 3.41, "polarisation_of_plasmon_and_onset": "in the direction in which the crystal conducts best", "lowest_plasmon_eV": 13.47, "interband_onset_eV": null, "reflectance_percent": {"450 nm": 47, "550 nm": 44, "633 nm": 39, "650 nm": 39}, "permittivity_at_633_nm": {"ε1": 6.1, "ε2": 13}, "dip_in_reflectance": {"wavelength_nm": 650, "reflectance_percent": 39}, "interband_ε2": {"0.5 eV": 27, "0.75 eV": 23, "1 eV": 19, "1.25 eV": 16, "1.5 eV": 15, "2 eV": 13, "3 eV": 17, "5 eV": 7.4}, "colour_CIELAB": {"L*": 72, "a*": -2, "b*": -4, "C*": 5}, "sunlight_absorbed_by_an_opaque_piece_percent": 51, "daylight_through_a_10_nm_film_percent": 29, "width_of_hyperbolic_range_eV": 0.0, "absorption_of_a_small_sphere_in_water_um2_per_um3": {"400 to 700 nm": 11, "700 to 1350 nm": 8.8}, "mean_interband_ε2_from_800_to_2500_nm": 20}, "structure": {"cell": {"a": 4.407, "b": 4.25, "c": 9.294, "beta": 102.61}, "sites": [["Ca", "2e", 0.1289, 0.25, 0.2137], ["Ag", "2e", 0.7582, 0.25, 0.5012], ["Ge", "2e", 0.3351, 0.25, 0.669], ["Ge", "2e", 0.3666, 0.25, 0.935]], "relaxed_in": "r²SCAN", "starting_structure": "a calculated one from the Alexandria database"}, "ground_state": {"method": "r²SCAN", "program": "dft", "energy_above_hull_meV_per_atom": 40, "magnetic_order": "none"}, "notes_on_the_results": {"notes": ["The free electrons' plasma energy is 3.88 eV (4.2 along b, 4.0 perpendicular to the bc plane and 3.4 along c). The plasmon is given for light polarised in the direction in which the crystal conducts best. That polarisation's ε₁ first rises through zero at 1.41 eV, but with an ε₂ of 8.2 that is too damped to count as a plasmon. The lowest zero that is sharp, or has little loss, is the plasmon at 13.47 eV.", "Up to 8 eV, the mean ε₂ of the transitions between bands has a local peak of 17 at 3.1 eV. For light polarised in the direction in which the crystal conducts best, the ε₂ of the transitions between bands is already over 1 at 0.3 eV, the lowest energy that is looked at, so no onset is given. A clear window, in which it stays under 1 just above the plasmon, is looked for only where the plasmon lies under 5 eV.", "At 633 nm, by axis, ε is 3.2 + 17i at 46° from a, 5.8 + 15i at 33° from c and 9.1 + 7.9i along b. Depending on the polarisation, the reflectance runs from 30 to 55%, a contrast of 24 points by the unrounded values.", "The absorption of a small sphere of it in water has no strong, clear peak between 0.5 and 5 eV, but rises to 72 μm² per μm³ by 5 eV. The sphere's plasmon needs ε₁ near −3.5 and a small ε₂.", "From 2.21 eV to 3.96 eV, ε₁ is negative for one polarisation and positive for another, and that is the widest of several such stretches. But to count as hyperbolic it has to be larger in size than ε₂ in both, and no such range is 0.05 eV wide. Within that stretch it comes nearest at 3.26 eV, where ε is −8.6 + 16i perpendicular to the ab plane and 7.4 + 14i along a.", "The remaining notes are on the crystal's structure and ground state.", "Another structure of this formula, one from Alexandria in space group Pnma, lies 6 meV per atom below the crystal."]}, "run_times": {"this_property": ["r²SCAN single point with independent-particle optics (8 atoms, 360 k-points, 180-point k-mesh for the optics, 117 bands, k·p interpolation between the k-points): 3.2 min on 4 vCPUs (Intel Xeon)."]}}